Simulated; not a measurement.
{"formula": "CrRh4Pt4", "space_group": "I4/mmm", "property": "plasma frequency and Fermi velocity", "method": {"name": "r²SCAN", "program": "The DFT code and BoltzTraP2 26.3.1", "known_error": "In our tests on 28 metals, its plasma frequencies missed the measured ones by 13% in the median and were mostly too high, most of all in the magnets Fe and FeSn, at 1.7 and 2.6 times the measured."}, "notes": ["BoltzTraP2 interpolated the bands from 7017 irreducible k-points. The sums over the Fermi surface are at 300 K, without spin–orbit coupling. The plasma frequency is Drude's, unscreened. All electrons are taken to have one mean free path λ, which isn't calculated. Correlations that make electrons heavier are left out.", "These are the figures of the magnetic order that is given, and can change much with that order.", "The remaining notes are on the crystal's structure and ground state.", "r²SCAN puts the magnetic metals Cr, Fe and Co too low in energy beside many of their compounds, so one that has been made can seem unstable, most of all where that element is among its competing phases.", "r²SCAN can give a metal moments that are too large, or that the real one lacks, and can choose the wrong order."], "values": {"plasma_frequency_eV": 6.12, "rms_fermi_velocity_1e5_m_per_s": 4.44, "resistivity_times_mean_free_path_1e-16_ohm_m2": 6.29, "lowest_plasma_frequency_eV": 5.96, "highest_plasma_frequency_eV": 6.45, "resistivity_times_mean_free_path_along_best_axis_1e-16_ohm_m2": 5.67, "resistivity_times_mean_free_path_along_worst_axis_1e-16_ohm_m2": 6.65, "spin_polarisation_of_current_percent": 5}, "structure": {"cell": {"a": 8.18, "c": 3.852}, "sites": [["Cr", "2a", 0, 0, 0], ["Rh", "8h", 0.3381, 0.3381, 0], ["Pt", "8i", 0.3255, 0, 0]], "relaxed_in": "r²SCAN", "starting_structure": "a calculated one, made by putting other elements into a structure from the Materials Project or the Crystallography Open Database and relaxing it with the learned potential PET-OMat"}, "ground_state": {"method": "r²SCAN", "program": "dft", "energy_above_hull_meV_per_atom": 4, "magnetic_order": "ferrimagnetic"}, "notes_on_the_results": {"notes": ["The plasma frequency is 5.96 eV in the ab plane and 6.45 along c, with a root mean square of 6.12.", "The resistivity times λ is 6.65 × 10⁻¹⁶ Ω m² in the ab plane and 5.67 along c, with a harmonic mean of 6.29.", "The mean plasma frequency is 4.44 eV for the majority spin and 4.21 eV for the minority spin, which add in squares. In these sums the two spins have 0.63 and 0.41 states per eV and atom, with root-mean-square velocities of 4.15 and 4.86 × 10⁵ m/s. With one relaxation time, the current's spin polarisation is 5%, in favour of the majority spin."]}, "run_times": {"this_property": ["r²SCAN single point with band energies, 32 runs (9 atoms, 648 k-points, spin-polarised): from 15 s (bands at 332 k-points) to 36 s (bands at 320 k-points) on 16 vCPUs (AMD EPYC), summing to 13 min.", "BoltzTraP2, band interpolation and Boltzmann transport, 5 runs (9 atoms, 22 bands): from 9 s (78 irreducible k-points) to 68 s (2,615 irreducible k-points) on 4 vCPUs (AMD EPYC), summing to 2.0 min.", "BoltzTraP2, band interpolation and Boltzmann transport (9 atoms, 22 bands, 7,017 irreducible k-points): 4.0 min on 32 vCPUs (AMD EPYC).", "Together these used 5.8 vCPU-hours."]}}